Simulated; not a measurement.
{"formula": "Ti2PdPt2", "space_group": "P4/mbm", "property": "Bader charges", "method": {"name": "r²SCAN, with Bader's analysis of the density", "program": "our DFT code", "known_error": "In our tests on over 100 crystals, our DFT code's and VASP's mean charges of an element differed by 0.01 e in the median, and by about 0.3 e at most, in perchlorates, where our DFT code's match a calculation with all the electrons."}, "notes": ["A Bader charge is not an oxidation state: in a salt it's usually smaller, and in an alloy it also counts how the atoms share the space.", "Our own script averages the atoms' charges, and gives any maximum of the density on a bond between two like atoms of a non-metal or metalloid to those atoms.", "Electrons between the atoms, as in an electride, count as an atom's unless the density has a maximum there.", "The values leave out spin–orbit coupling."], "values": {"mean_charges_e": {"Ti": 1.6, "Pd": -0.4, "Pt": -1.4}, "mean_basin_volumes_Å3": {"Ti": 9.4, "Pd": 19.2, "Pt": 21.0}}, "structure": {"cell": {"a": 7.328, "c": 2.977}, "sites": [["Ti", "4g", 0.167, 0.667, 0], ["Pd", "2b", 0, 0, 0.5], ["Pt", "4h", 0.366, 0.866, 0.5]], "relaxed_in": "r²SCAN", "starting_structure": "a calculated one from the Alexandria database"}, "ground_state": {"method": "r²SCAN", "program": "our DFT code", "energy_above_hull_meV_per_atom": 67, "magnetic_order": "none"}, "run_times": {"this_property": ["Our DFT code, r²SCAN single point with Bader charges (10 atoms, 550 k-points): 31 s on 4 vCPUs (AMD EPYC)."]}}